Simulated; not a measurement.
{"material": "Pd(111) on ThO₂(110) (fluorite structure)", "family": "metal films on oxides and halides", "design": {"metal": "Pd(111)", "substrate": "ThO2(110)"}, "interface": "Pd(111) on ThO₂(110) (fluorite structure)", "metal_structure": "fcc", "model": "A clean film on a clean face, at 0 K. It is strained to a common cell with at least six of its atoms to a layer, and never to a smaller one or a multiple of that, even where the two lattices match, so it usually meets the face at many different sites. The work of adhesion is the work to part them, or twice the metal's surface energy if that is less. The contact angle follows from it by the Young–Dupré equation.", "method": "r²SCAN+rVV10 with PAW at 450 eV, in the DFT code. The learned potential PET-MAD searched for the face's reconstruction and the film's placing, and DFT relaxed the lowest that it found, with the ceramic's lower half held and the film's outer layers rigid. There is no dipole correction. Each material's crystal and surface energy, and an insulator's band edges, were calculated once beforehand, and aren't among this design's timed runs.", "check_against_measurements": {"summary": "The work of adhesion was compared with published wetting, mostly read at second hand (Harding 1970, Ogino 1973, Li 1992, Gladkikh 2015, and others). Nearly all is of liquid drops, whose works were divided by 0.78, the median ratio of the liquids' measured tensions to the calculated surface energies. On 46 pairs, changes were 0.73 J/m² off, against 0.84 for predicting none, but changes of substrate alone were no better than predicting none, and Fe, Co and Ni on silica came out about 1 J/m² too low. So the least change is supported only for a change of metal. A single contact angle, fitted to all pairs, does better, at 0.60. Pairs that reacted in the laboratory were left out, though some are allowed here, such as Ti on MgO. The angle was not scored, and the height and the barrier are unchecked. Three pairs that were found later, on Y₂O₃ and BaTiO₃, were missed by 0.4 to 0.6 J/m², and leave those figures nearly as they are. Only 16 of the listed crystals were compared, so the rest are unchecked, as are films of Sb, Bi and compounds.", "properties": {"work of adhesion": {"bar": "missed, with an error in a change of 0.73 J/m² where at most 0.45 was allowed, and 73% of signs right where 80% were needed", "least_change_taken_as_resolved": "0.8 J/m²"}}, "failed": {"a work of adhesion's change between two substrates": "an error in a change of 0.68 J/m², against a bar of 0.45 and 0.60 for predicting no change"}}, "known_limit": "The work to part is the strained film's, while the metal's surface energy is the unstrained one. The contact angle, the cap on the work of adhesion and any interface energy therefore mix the two, and may be biased where the strain changes the film's area by over 5%, as it does in this cell. The size of that bias wasn't calculated.", "work_of_adhesion_J_per_m2": 1.35, "work_to_part_J_per_m2": 1.35, "work_to_part_before_sides_relax_J_per_m2": 1.6, "work_to_part_by_PET_MAD_J_per_m2": 0.92, "given_back_as_sides_relax_J_per_m2": {"film": 0.14, "ceramic": 0.11}, "contact_angle_degrees": 106, "metal_surface_energy_J_per_m2": 1.89, "ceramic_surface_energy_mean_of_both_faces_J_per_m2": 1.63, "first_layer_above_highest_ceramic_atom_angstrom": 2.27, "first_layer_to_nearest_ceramic_atom": {"Pd–O": {"least_angstrom": 2.17, "mean_angstrom": 2.69, "film_atoms": 16, "film_atoms_near_the_least": 6, "near_means_within_angstrom": 0.35}, "Pd–Th": {"least_angstrom": 2.75, "mean_angstrom": 3.14, "film_atoms": 16, "film_atoms_near_the_least": 6, "near_means_within_angstrom": 0.35}}, "in_the_top_angstrom_of_a_cell_of_the_bare_face": "2 O and 1 Th", "area_angstrom2": 110.4, "film_principal_strains": [0.0361, 0.0151], "angle_as_laid_between_film_shortest_in_plane_bond_and_face_shortest_repeat_degrees": 29.5, "k_mesh": [5, 2, 1], "electron_barrier_with_HSE06_edges_eV": 3.63, "ceramic_HSE06_gap_on_its_mesh_eV": 6.26, "barrier_range_over_the_middle_atoms_eV": 0.29, "barrier_definition": "The bulk's HSE06 conduction edge, lined up on the electrostatic potential at the slab's middle atoms, less the slab's r²SCAN+rVV10 Fermi level. The range is the span of those atoms' line-ups. That span is between single sites of a thin, relaxed slab, and isn't the mean's error. In 173 test designs the innermost atoms alone moved the mean by at most about 0.25 eV.", "bulk_HSE06_and_r2SCAN_edges_seconds_on_16_CPUs": 8, "structure_relaxed_by_PET_MAD": {"cell_angstrom": [[0.0, 5.587, 0.0], [-19.753, 0.0, 0.0], [0.0, 0.0, 27.933]], "elements": ["O", "O", "O", "O", "O", "Th", "Th", "Th", "Th", "Th", "O", "O", "O", "O", "O", "O", "O", "O", "O", "O", "Th", "Th", "Th", "Th", "Th", "O", "O", "O", "O", "O", "O", "O", "O", "O", "O", "Th", "Th", "Th", "Th", "Th", "O", "O", "O", "O", "O", "O", "O", "O", "O", "O", "Th", "Th", "Th", "Th", "Th", "O", "O", "O", "O", "O", "O", "O", "O", "O", "O", "Th", "Th", "Th", "Th", "Th", "O", "O", "O", "O", "O", "Pd", "Pd", "Pd", "Pd", "Pd", "Pd", "Pd", "Pd", "Pd", "Pd", "Pd", "Pd", "Pd", "Pd", "Pd", "Pd", "Pd", "Pd", "Pd", "Pd", "Pd", "Pd", "Pd", "Pd", "Pd", "Pd", "Pd", "Pd", "Pd", "Pd", "Pd", "Pd", "Pd", "Pd", "Pd", "Pd", "Pd", "Pd", "Pd", "Pd", "Pd", "Pd", "Pd", "Pd", "Pd", "Pd", "Pd", "Pd", "Pd", "Pd", "Pd", "Pd", "Pd", "Pd", "Pd", "Pd", "Pd", "Pd", "Pd", "Pd", "Pd", "Pd", "Pd", "Pd"], "positions_angstrom": [[-13.827, 4.272, 5.5], [-9.876, 4.272, 5.5], [-5.926, 4.272, 5.5], [-1.975, 4.272, 5.5], [-17.777, 4.272, 5.5], [-15.801, 0.001, 5.588], [-11.851, 0.001, 5.588], [-7.9, 0.001, 5.588], [-3.95, 0.001, 5.588], [-19.752, 0.001, 5.588], [-13.827, 1.316, 5.5], [-9.876, 1.316, 5.5], [-5.926, 1.316, 5.5], [-1.975, 1.316, 5.5], [-17.777, 1.316, 5.5], [-15.802, 1.381, 7.403], [-11.851, 1.381, 7.403], [-7.901, 1.381, 7.403], [-3.95, 1.381, 7.403], [-19.752, 1.381, 7.403], [-13.826, 2.794, 7.338], [-9.876, 2.794, 7.338], [-5.925, 2.794, 7.338], [-1.975, 2.794, 7.338], [-17.777, 2.794, 7.338], [-15.802, 4.206, 7.403], [-11.851, 4.206, 7.403], [-7.901, 4.206, 7.403], [-3.95, 4.206, 7.403], [-19.752, 4.206, 7.403], [-13.827, 4.19, 9.384], [-9.876, 4.19, 9.384], [-5.926, 4.19, 9.384], [-1.975, 4.19, 9.384], [-17.777, 4.19, 9.384], [-15.802, 0.0, 9.384], [-11.852, 0.0, 9.384], [-7.901, 0.0, 9.384], [-3.95, 0.0, 9.384], [0.0, 0.0, 9.384], [-13.827, 1.397, 9.384], [-9.876, 1.397, 9.384], [-5.926, 1.397, 9.384], [-1.975, 1.397, 9.384], [-17.777, 1.397, 9.384], [-15.791, 1.369, 11.335], [-11.876, 1.352, 11.333], [-7.865, 1.396, 11.334], [-3.962, 1.431, 11.394], [-19.784, 1.417, 11.352], [-13.826, 2.725, 11.479], [-9.87, 2.747, 11.45], [-5.929, 2.838, 11.456], [-1.97, 2.855, 11.492], [-17.774, 2.798, 11.435], [-15.761, 4.176, 11.344], [-11.843, 4.16, 11.392], [-7.942, 4.197, 11.334], [-3.904, 4.242, 11.348], [-19.786, 4.226, 11.342], [-13.863, 4.018, 13.442], [-9.795, 4.046, 13.437], [-5.89, 4.399, 13.139], [-1.985, 4.402, 13.343], [-17.815, 4.261, 13.194], [-15.839, -0.048, 13.252], [-11.834, -0.08, 13.276], [-7.902, 0.002, 13.249], [-3.967, 0.08, 13.281], [-19.696, 0.056, 13.258], [-13.806, 1.147, 13.251], [-9.917, 1.174, 13.14], [-6.015, 1.52, 13.423], [-1.955, 1.528, 13.426], [-17.733, 1.362, 13.229], [-9.249, 3.534, 15.536], [-26.372, 2.0, 15.542], [-14.086, 3.582, 15.557], [-11.637, 2.141, 15.794], [-9.185, 6.334, 15.855], [-26.427, 4.765, 15.827], [-19.043, 3.345, 15.75], [-16.62, 2.046, 15.736], [-14.084, 6.407, 15.709], [-11.642, 4.9, 15.953], [-23.998, 3.34, 15.778], [-21.532, 1.86, 15.583], [-19.026, 6.17, 15.929], [-16.62, 4.808, 15.912], [-24.006, 6.162, 15.961], [-21.554, 4.617, 15.652], [-9.988, 4.835, 18.022], [-27.378, 3.341, 17.864], [-14.93, 4.889, 17.956], [-12.558, 3.45, 18.009], [-10.063, 2.077, 18.0], [-27.295, 6.19, 17.968], [-19.948, 4.77, 17.984], [-17.484, 3.414, 18.033], [-14.991, 2.119, 17.913], [-12.522, 6.284, 18.028], [-24.852, 4.762, 18.056], [-22.396, 3.355, 17.946], [-19.971, 2.02, 17.972], [-17.416, 6.238, 18.058], [-24.902, 2.017, 18.021], [-22.331, 6.159, 17.989], [-10.893, 6.215, 20.186], [-8.424, 4.818, 20.186], [-15.831, 6.215, 20.186], [-13.362, 4.818, 20.186], [-10.893, 3.421, 20.186], [-8.424, 2.025, 20.186], [-20.77, 6.215, 20.186], [-18.3, 4.818, 20.186], [-15.831, 3.421, 20.186], [-13.362, 2.025, 20.186], [-25.708, 6.215, 20.186], [-23.239, 4.818, 20.186], [-20.77, 3.421, 20.186], [-18.3, 2.025, 20.186], [-25.708, 3.421, 20.186], [-23.239, 2.025, 20.186], [-9.247, 3.421, 22.433], [-26.531, 2.025, 22.433], [-14.185, 3.421, 22.433], [-11.716, 2.025, 22.433], [-9.247, 6.215, 22.433], [-26.531, 4.818, 22.433], [-19.124, 3.421, 22.433], [-16.654, 2.025, 22.433], [-14.185, 6.215, 22.433], [-11.716, 4.818, 22.433], [-24.062, 3.421, 22.433], [-21.592, 2.025, 22.433], [-19.124, 6.215, 22.433], [-16.654, 4.818, 22.433], [-24.062, 6.215, 22.433], [-21.592, 4.818, 22.433]]}, "structure_relaxed_by_DFT": {"cell_angstrom": [[0.0, 5.587, 0.0], [-19.753, 0.0, 0.0], [0.0, 0.0, 27.933]], "elements": ["O", "O", "O", "O", "O", "Th", "Th", "Th", "Th", "Th", "O", "O", "O", "O", "O", "O", "O", "O", "O", "O", "Th", "Th", "Th", "Th", "Th", "O", "O", "O", "O", "O", "O", "O", "O", "O", "O", "Th", "Th", "Th", "Th", "Th", "O", "O", "O", "O", "O", "O", "O", "O", "O", "O", "Th", "Th", "Th", "Th", "Th", "O", "O", "O", "O", "O", "O", "O", "O", "O", "O", "Th", "Th", "Th", "Th", "Th", "O", "O", "O", "O", "O", "Pd", "Pd", "Pd", "Pd", "Pd", "Pd", "Pd", "Pd", "Pd", "Pd", "Pd", "Pd", "Pd", "Pd", "Pd", "Pd", "Pd", "Pd", "Pd", "Pd", "Pd", "Pd", "Pd", "Pd", "Pd", "Pd", "Pd", "Pd", "Pd", "Pd", "Pd", "Pd", "Pd", "Pd", "Pd", "Pd", "Pd", "Pd", "Pd", "Pd", "Pd", "Pd", "Pd", "Pd", "Pd", "Pd", "Pd", "Pd", "Pd", "Pd", "Pd", "Pd", "Pd", "Pd", "Pd", "Pd", "Pd", "Pd", "Pd", "Pd", "Pd", "Pd", "Pd", "Pd"], "positions_angstrom": [[-13.827, 4.272, 5.5], [-9.876, 4.272, 5.5], [-5.926, 4.272, 5.5], [-1.975, 4.272, 5.5], [-17.777, 4.272, 5.5], [-15.801, 0.001, 5.588], [-11.851, 0.001, 5.588], [-7.9, 0.001, 5.588], [-3.95, 0.001, 5.588], [-19.752, 0.001, 5.588], [-13.827, 1.316, 5.5], [-9.876, 1.316, 5.5], [-5.926, 1.316, 5.5], [-1.975, 1.316, 5.5], [-17.777, 1.316, 5.5], [-15.802, 1.381, 7.403], [-11.851, 1.381, 7.403], [-7.901, 1.381, 7.403], [-3.95, 1.381, 7.403], [-19.752, 1.381, 7.403], [-13.826, 2.794, 7.338], [-9.876, 2.794, 7.338], [-5.925, 2.794, 7.338], [-1.975, 2.794, 7.338], [-17.777, 2.794, 7.338], [-15.802, 4.206, 7.403], [-11.851, 4.206, 7.403], [-7.901, 4.206, 7.403], [-3.95, 4.206, 7.403], [-19.752, 4.206, 7.403], [-13.827, 4.19, 9.384], [-9.876, 4.19, 9.384], [-5.926, 4.19, 9.384], [-1.975, 4.19, 9.384], [-17.777, 4.19, 9.384], [-15.802, 0.0, 9.384], [-11.852, 0.0, 9.384], [-7.901, 0.0, 9.384], [-3.95, 0.0, 9.384], [0.0, 0.0, 9.384], [-13.827, 1.397, 9.384], [-9.876, 1.397, 9.384], [-5.926, 1.397, 9.384], [-1.975, 1.397, 9.384], [-17.777, 1.397, 9.384], [-15.782, 1.375, 11.35], [-11.884, 1.362, 11.363], [-7.869, 1.402, 11.338], [-3.96, 1.42, 11.388], [-19.764, 1.414, 11.358], [-13.828, 2.75, 11.408], [-9.874, 2.754, 11.395], [-5.928, 2.829, 11.399], [-1.971, 2.833, 11.413], [-17.773, 2.796, 11.388], [-15.774, 4.167, 11.345], [-11.842, 4.165, 11.387], [-7.933, 4.185, 11.339], [-3.916, 4.222, 11.367], [-19.781, 4.209, 11.352], [-13.846, 4.083, 13.384], [-9.812, 4.089, 13.411], [-5.915, 4.357, 13.192], [-1.97, 4.359, 13.353], [-17.806, 4.26, 13.214], [-15.842, -0.042, 13.212], [-11.83, -0.06, 13.244], [-7.904, -0.001, 13.198], [-3.969, 0.053, 13.244], [-19.699, 0.039, 13.218], [-13.826, 1.213, 13.342], [-9.89, 1.217, 13.18], [-5.994, 1.483, 13.406], [-1.957, 1.485, 13.382], [-17.725, 1.371, 13.277], [-9.224, 3.561, 15.489], [-26.371, 1.954, 15.486], [-14.072, 3.663, 15.498], [-11.62, 2.175, 15.744], [-9.211, 6.358, 15.741], [-26.397, 4.714, 15.712], [-19.045, 3.376, 15.667], [-16.64, 2.033, 15.624], [-14.058, 6.504, 15.568], [-11.63, 4.929, 15.924], [-23.979, 3.335, 15.739], [-21.532, 1.861, 15.516], [-19.042, 6.195, 15.87], [-16.63, 4.805, 15.839], [-23.996, 6.164, 15.927], [-21.547, 4.615, 15.575], [-9.976, 4.842, 17.948], [-27.379, 3.348, 17.781], [-14.939, 4.908, 17.862], [-12.586, 3.46, 17.932], [-10.058, 2.083, 17.928], [-27.305, 6.19, 17.857], [-19.959, 4.781, 17.905], [-17.493, 3.411, 17.949], [-15.011, 2.128, 17.811], [-12.566, 6.307, 17.941], [-24.885, 4.765, 17.978], [-22.39, 3.37, 17.881], [-19.98, 2.044, 17.893], [-17.425, 6.25, 17.975], [-24.93, 2.027, 17.95], [-22.323, 6.168, 17.914], [-10.912, 6.223, 20.086], [-8.443, 4.826, 20.086], [-15.85, 6.223, 20.086], [-13.381, 4.826, 20.086], [-10.912, 3.43, 20.086], [-8.443, 2.033, 20.086], [-20.788, 6.223, 20.086], [-18.319, 4.826, 20.086], [-15.85, 3.43, 20.086], [-13.381, 2.033, 20.086], [-25.726, 6.223, 20.086], [-23.257, 4.826, 20.086], [-20.788, 3.43, 20.086], [-18.319, 2.033, 20.086], [-25.726, 3.43, 20.086], [-23.257, 2.033, 20.086], [-9.266, 3.43, 22.332], [-26.549, 2.033, 22.332], [-14.204, 3.43, 22.332], [-11.735, 2.033, 22.332], [-9.266, 6.223, 22.332], [-26.549, 4.826, 22.332], [-19.142, 3.43, 22.332], [-16.673, 2.033, 22.332], [-14.204, 6.223, 22.332], [-11.735, 4.826, 22.332], [-24.08, 3.43, 22.332], [-21.611, 2.033, 22.332], [-19.142, 6.223, 22.332], [-16.673, 4.826, 22.332], [-24.08, 6.223, 22.332], [-21.611, 4.826, 22.332]]}, "run_times": ["search of a film's placings with PET-MAD (139 atoms): 140 s on 16 vCPUs (Intel Xeon).", "r²SCAN+rVV10 relaxation of a slab, 5 runs (64 to 139 atoms): 50 to 1,111 s each on 16 vCPUs (AMD EPYC, Intel Xeon).", "r²SCAN+rVV10 levels of a slab (139 atoms): 164 s on 16 vCPUs (AMD EPYC)."]}